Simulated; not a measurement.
{"formula": "LaSi", "space_group": "Pnma", "property": "relaxed structure and ground state", "method": {"name": "optB86b-vdW", "program": "VASP 6.6.1", "in_general": "The crystal is relaxed with density functional theory in VASP, a plane-wave PAW code, using optB86b-vdW, a nonlocal van der Waals functional, with spin. DFT starts from a learned potential's guess (PET-MAD or PET-OMat) where that lies near the starting structure, and from the starting structure too where the guess goes far. A few collinear magnetic orders are tried wherever a moment survives, and the relaxation keeps the starting symmetry unless such an order lowers it. All this is at 0 K, for perfectly ordered crystals, without zero-point energy, spin–orbit coupling or a Hubbard U. VASP gives the energies, forces and stresses, and our own optimiser moves the atoms and the cell, with the stress corrected for the finite cutoff."}, "structure": {"cell": {"a": 8.429, "b": 3.988, "c": 6.009}, "sites": [["La", "4c", 0.1798, 0.25, 0.1126], ["Si", "4c", 0.0337, 0.25, 0.6186]], "relaxed_in": "optB86b-vdW", "starting_structure": "a measured one from the Crystallography Open Database", "before_relaxation": {"space_group": "Pnma", "cell": {"a": 8.38, "b": 3.99, "c": 6.02}, "sites": [["La", "4c", 0.1801, 0.25, 0.1136], ["Si", "4c", 0.0303, 0.25, 0.6087]]}}, "values": {"volume_Å3_per_atom": 25.25, "density_g_per_cm3": 5.49, "formation_energy_eV_per_atom": -0.756, "band_gap_eV": 0.0, "magnetic_order": "none"}, "measured": ["Measured at an unlisted temperature: a = 8.380 Å, b = 3.990 Å and c = 6.020 Å (Raman and Steinfink, Acta Crystallographica 22, 688, 1967; COD 2310388). The relaxed volume is 0.3% larger. In the measured cell, the relaxed fractional coordinates put every atom within 0.07 Å of its measured place. One Si atom's 2 nearest Si in the measured crystal lie at a mean of 2.44 Å, and in the relaxed one the same atoms lie at a mean of 2.52 Å. Either the calculation or the measurement may be at fault, since published coordinates are often much less sure than the cell."], "notes_on_the_results": {"notes": ["Relaxed LaSi: space group Pnma, 8 atoms in the primitive cell, 25.25 Å³ per atom, 5.49 g/cm³", "Neighbours: La has 7 Si at 3.13 to 3.29 Å and 8 La (4 at 3.80, 2 at 3.87 and 2 at 3.99 Å). Si has 2 Si at 2.52 Å (105° apart) and 7 La at 3.13 to 3.29 Å.", "Formation energy: −0.756 eV per atom, from double hcp La (space group P6_3/mmc) and Si (space group Fd-3m).", "Magnetism: no moments. No lower state came from starting with parallel spins.", "Band gap (optB86b-vdW): none, so it is a metal. The density of states at the Fermi level, averaged over about 0.1 eV, is 0.90 per eV per atom."]}, "run_times": {"this_calculation": ["VASP, optB86b-vdW single point, 4 runs (8 atoms): from 31 s (45 k-points, spin-polarised, light settings) to 1.8 min (240 k-points) on 16 vCPUs, summing to 4.2 min.", "The learned potential PET-OMat, finite-difference Hessian to precondition DFT's relaxation, 2 runs (8 atoms): 7 to 11 s each on 4 vCPUs (AMD EPYC).", "VASP, optB86b-vdW relaxation, 2 runs (8 atoms): 3.3 min (96 k-points, 4 steps) and 3.7 min (240 k-points, 3 steps) on 16 vCPUs (AMD EPYC).", "VASP, optB86b-vdW single point with band energies (8 atoms, 240 k-points, bands at 138 k-points): 2.8 min on 16 vCPUs (AMD EPYC).", "Together these used 3.7 vCPU-hours."]}}